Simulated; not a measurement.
{"formula": "Ag5Ga2", "space_group": "C2/c", "property": "optical response and colour of a metal", "method": {"name": "r²SCAN", "program": "dft", "known_error": "In our tests on 21 metals, its reflectance near 633 nm missed the measured one by 4 percentage points in the median, but by 19 to 28 in copper, TiN and AuAl₂, and in an earlier test by 38 in VN."}, "notes": ["The spectrum is that of independent particles, without local fields or spin–orbit coupling. The free electrons' damping isn't calculated, but taken as 0.1 eV. The transitions between bands are smeared by 0.1 eV, and their lifetimes, which would smooth peaks and dips, are left out.", "A reflectance is a flat surface's at normal incidence, and the colour is that of its mirror reflection in daylight. They and ε are means over polarisations. The film is free-standing and has that mean ε, and the sunlight is AM1.5G. The sphere is far smaller than the wavelength, and a value for a range is a mean over photon energy.", "r²SCAN puts the filled d bands of Ag too high, so any transitions from them begin too low, in a true metal by some tenths of an eV.", "The lowest plasmon is taken as the first energy at which ε₁ rises through zero with an ε₂ under 2, or under 5 if that zero is sharp."], "values": {"unscreened_plasma_energy_of_free_electrons_eV": 6.4, "least_unscreened_plasma_energy_over_polarisations_eV": 6.04, "polarisation_of_plasmon_and_onset": "in the direction in which the crystal conducts best", "lowest_plasmon_eV": null, "interband_onset_eV": null, "reflectance_percent": {"450 nm": 73, "550 nm": 75, "633 nm": 76, "650 nm": 76}, "permittivity_at_633_nm": {"ε1": -18, "ε2": 16}, "interband_ε2": {"0.5 eV": 109, "0.75 eV": 72, "1 eV": 42, "1.25 eV": 28, "1.5 eV": 23, "2 eV": 15, "3 eV": 6.4, "5 eV": 3.8}, "plasmonic_quality_−ε1/ε2_at_633_nm": 1.1, "colour_CIELAB": {"L*": 89, "a*": -1, "b*": 2, "C*": 2}, "sunlight_absorbed_by_an_opaque_piece_percent": 21, "daylight_through_a_10_nm_film_percent": 24, "width_of_hyperbolic_range_eV": 0.0, "absorption_of_a_small_sphere_in_water_um2_per_um3": {"400 to 700 nm": 16, "700 to 1350 nm": 2.6}, "mean_interband_ε2_from_800_to_2500_nm": 51}, "structure": {"cell": {"a": 12.774, "b": 5.037, "c": 7.391, "beta": 95.05}, "sites": [["Ag", "4e", 0, 0.1865, 0.25], ["Ag", "8f", 0.137, 0.1704, 0.9597], ["Ag", "8f", 0.2159, 0.3369, 0.3199], ["Ga", "8f", 0.0761, 0.3292, 0.6041]], "relaxed_in": "r²SCAN", "starting_structure": "a calculated one from the Alexandria database"}, "ground_state": {"method": "r²SCAN", "program": "dft", "energy_above_hull_meV_per_atom": 24, "magnetic_order": "none"}, "notes_on_the_results": {"notes": ["The free electrons' plasma energy is 6.40 eV (6.8 along a, 6.4 perpendicular to the ab plane and 6.0 along b). The plasmon is given for light polarised in the direction in which the crystal conducts best. That polarisation's ε₁ first rises through zero at 8.87 eV, but with an ε₂ of 2.0 that is too damped to count as a plasmon. With such a loss a zero counts only if its width is under a fifth of its energy, and this one's width is 8.61 eV. That polarisation has no plasmon up to 22 eV.", "For light polarised in the direction in which the crystal conducts best, the ε₂ of the transitions between bands is already over 1 at 0.3 eV, the lowest energy that is looked at, so no onset is given.", "At 633 nm, depending on the polarisation, the reflectance runs from 72 to 78%, a contrast of 6 points.", "The absorption of a small sphere of it in water has no strong, clear peak between 0.5 and 5 eV, but rises to 120 μm² per μm³ by 5 eV. The sphere's plasmon needs ε₁ near −3.5 and a small ε₂."]}, "run_times": {"this_property": ["r²SCAN single point with independent-particle optics (14 atoms, 288 k-points, 144-point k-mesh for the optics, 194 bands, k·p interpolation between the k-points): 54 s on 16 vCPUs (AMD EPYC)."]}}